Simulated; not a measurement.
{"formula": "Cm5Tc2O12", "space_group": "C2/m", "property": "band gap", "method": {"name": "HSE06, without phonons or spin–orbit coupling", "program": "dft", "known_error": "We have no test on such magnets, and in our tests on four magnetic dioxides of actinides HSE06 missed the measured gap by 0.3 eV on average."}, "notes": ["Whether the gap is direct is judged in the zone of the magnetic cell, which is twice as large as the crystal's primitive cell and folds its bands.", "HSE06 with spin–orbit coupling isn't set up here for magnets.", "The remaining notes are on the crystal's structure and ground state.", "Nearly all the compounds of Cm from which the hull is built are copies of like elements' compounds, so a missing competing phase is likelier than usual.", "The ground state's band edges weren't searched for again with spin–orbit coupling, so its gap with that may be too wide. The ground state's two gaps alone don't show whether spin–orbit coupling has inverted the bands.", "r²SCAN can choose the wrong magnetic order, or give one to a crystal that really has none."], "caution": "Some of these results are doubtful; see the notes after them.", "values": {"band_gap_eV": 1.16, "gap_type": "indirect", "least_direct_gap_eV": 1.21, "band_gap_with_spin_orbit_eV": null}, "structure": {"cell": {"a": 12.713, "b": 5.771, "c": 7.663, "beta": 107.74}, "sites": [["Cm", "2a", 0, 0, 0], ["Cm", "4i", 0.3066, 0, 0.1444], ["Cm", "4i", 0.3119, 0, 0.6685], ["Tc", "4h", 0, 0.222, 0.5], ["O", "4i", 0.0004, 0, 0.6961], ["O", "4i", 0.4992, 0, 0.3303], ["O", "8j", 0.155, 0.2518, 0.0765], ["O", "8j", 0.1606, 0.2495, 0.58]], "relaxed_in": "r²SCAN", "starting_structure": "a guess, made by putting other elements into another crystal's structure, with its cell estimated from like compounds, by learned potentials and a fit to DFT's volumes"}, "ground_state": {"method": "r²SCAN", "program": "dft", "energy_above_hull_meV_per_atom": 0, "band_gap_eV": 0.19, "band_gap_with_spin_orbit_eV": 0.09, "magnetic_order": "antiferromagnetic"}, "notes_on_the_results": {"notes": ["HSE06's state is the lower of two that were found with the d or f orbitals filled differently, by 5 meV per atom.", "HSE06 can hold up moments and open a false gap in a compound of a 4d or 5d metal that is really a metal, as many ruthenates and molybdates are."]}, "run_times": {"this_property": ["HSE06 single point with band energies, 2 runs (38 atoms, 18 k-points, bands at 7 k-points, spin-polarised): 24 to 28 min each on 32 vCPUs (Intel Xeon).", "PBEsol+U single point, 6 runs (38 atoms, 8 k-points, spin-polarised): 62 s to 4.0 min each on 4 vCPUs (Intel Xeon), summing to 16 min.", "PBEsol+U single point, 2 runs (38 atoms, 8 k-points, spin-polarised): 3.9 to 4.8 min each on 16 vCPUs (Intel Xeon).", "PBEsol+U search for the lowest filling of the orbitals (38 atoms, 8 k-points, spin-polarised, light settings): 4.7 min on 16 vCPUs (Intel Xeon).", "Together these used 33 vCPU-hours."]}}